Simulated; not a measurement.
{"formula": "BaSn2Bi", "space_group": "Cm", "property": "orbital make-up of the electronic states", "method": {"name": "r²SCAN+rVV10, with Löwdin's projections of the states", "program": "our DFT code", "known_error": "In our tests on 61 crystals, our DFT code and VASP agreed within 0.05 eV on a centre and 1 point on a share nine times in ten, but another choice of orbitals often changes a share by 10 to 60% of itself, and typically moves a centre by 0.1 eV, or by 0.3 for an early metal's d and 0.7 for a metal's p."}, "notes": ["Our DFT code projects the states on free atoms' orbitals, made orthogonal by Löwdin's method, and our own script averages over energy, so counts and shares are approximate.", "A shell's centre is the mean energy of the middle 80% of its filled states, over all its element's atoms, and its marks are the means around their 10% and 90% points. Its count includes its share of the bonds, so a formally empty shell has one too.", "Energies are from the Fermi level, and states are counted down to −17 eV. A shell may have gaps between its marks, so its centre is a mean and needn't be a level. Weight in a distant band can pull a mark far out, and the centre too.", "Densities of states are of both spins, and are converged to about 5%, except beside narrow peaks and in dips. Those at the Fermi level are averaged over about 0.1 eV, so beside a steep edge they take in its tail.", "The rest of the states lies in shells that aren't named, such as most elements' outer s, or in no orbital, as between the atoms. Most metals' empty p shells aren't projected on, so their neighbours' counts and shares take in part of that weight.", "The empty d shell of Ba is projected on for the shares, and not for the counts.", "The d shell of Ba is wide enough to take in part of the neighbours' states, so its weight at the Fermi level can be too high.", "These states are calculated without spin–orbit coupling, which would split Ba 5p, Bi 6p and Sn 5p."], "values": {"filled_shells": {"Ba 5p": {"electrons_per_atom": 6.0, "centre_eV": -13.88, "lower_mark_eV": -14.0, "upper_mark_eV": -13.3}, "Sn 5s": {"electrons_per_atom": 1.7, "centre_eV": -6.83, "lower_mark_eV": -9.6, "upper_mark_eV": -2.9}, "Sn 5p": {"electrons_per_atom": 2.7, "centre_eV": -2.59, "lower_mark_eV": null, "upper_mark_eV": -0.6}, "Bi 6s": {"electrons_per_atom": 1.9, "centre_eV": -10.75, "lower_mark_eV": -12.1, "upper_mark_eV": -6.5}, "Bi 6p": {"electrons_per_atom": 3.5, "centre_eV": -2.37, "lower_mark_eV": -5.8, "upper_mark_eV": -0.6}}, "states_at_the_fermi_level_per_eV_per_atom": 0.45, "mean_states_per_eV_per_atom_in_ranges_from_the_fermi_level": {"−1.5 to 0 eV": 0.48, "−0.3 to 0 eV": 0.45, "0 to 0.3 eV": 0.43, "0 to 1.5 eV": 0.46}, "shares_at_the_fermi_level_percent": {"Sn 5p": 41, "Bi 6p": 29, "Ba 5d": 18, "Sn 5s": 6, "Bi 6s": 2, "the rest": 4}, "states_at_the_fermi_level_per_eV_per_atom_of_its_element": {"Ba 5d": 0.33, "Sn 5s": 0.05, "Sn 5p": 0.37, "Bi 6s": 0.036, "Bi 6p": 0.53}}, "structure": {"cell": {"a": 12.665, "b": 7.304, "c": 11.951, "beta": 110.19}, "sites": [["Ba", "2a", 0, 0, 0], ["Ba", "2a", 0.1514, 0, 0.4636], ["Ba", "2a", 0.4155, 0, 0.2541], ["Ba", "2a", 0.572, 0, 0.7229], ["Sn", "2a", 0.6924, 0, 0.4942], ["Sn", "2a", 0.8811, 0, 0.2402], ["Sn", "4b", 0.1757, 0.296, 0.2406], ["Sn", "4b", 0.3182, 0.2161, 0.7429], ["Sn", "4b", 0.3933, 0.2964, 0.491], ["Bi", "2a", 0.0924, 0, 0.7355], ["Bi", "2a", 0.4906, 0, 0.988], ["Bi", "4b", 0.2472, 0.2548, 0.992]], "relaxed_in": "r²SCAN+rVV10", "starting_structure": "a calculated one from the Materials Project"}, "ground_state": {"method": "r²SCAN+rVV10", "program": "our DFT code", "energy_above_hull_meV_per_atom": 33, "magnetic_order": "none"}, "notes_on_the_results": {"notes": ["Part of Sn 5p lies far down, among the s bands, which pull its lower mark down to −8.0 eV, so that isn't given as a value.", "Within 1.5 eV of the Fermi level the density of states, per eV and atom and averaged over about 0.1 eV, is highest (0.58) at the upper end of that range. Within 1.5 eV of the Fermi level it is lowest (0.41) at +0.30 eV."]}, "run_times": {"this_property": ["Our DFT code, r²SCAN+rVV10 single point with density of states, 2 runs (16 atoms, 144 k-points, 726-point k-mesh for the density of states): 3.3 to 3.8 min each on 16 vCPUs (AMD EPYC).", "Of these, the runs added for the analysis of the shells (methods run: r²SCAN+rVV10) used 60 vCPU-minutes.", "Of these, the runs added for the analysis of the Fermi level (methods run: r²SCAN+rVV10) used 53 vCPU-minutes.", "A calculation may also rest on runs that weren't added for it."]}}